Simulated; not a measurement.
{"property": "binding energies and charge levels of a defect pair", "host": "germanium", "formula": "Ge", "space_group": "Fd-3m", "defect": "Sb on a site of Ge next to an interstitial O", "symbol": "Sb_Ge–O_i", "method": "The defects' values and the gaps are calculated by DFT, and not measured. The main ones are the hybrid HSE06's, with r²SCAN's beside them where those were obtained. The program is the DFT code, a plane-wave PAW code, at 420 eV, with one mean-value k-point in each supercell. In every functional the cell is held at r²SCAN's lattice, and the host's sites and the distances between them are r²SCAN's. At each charge r²SCAN relaxed many starts in the small cell (sites, bonds made or broken, spins and random moves), and the best of those in the main cell. HSE06 then relaxed the best few at the charges that might be stable, with further starts where a carrier might settle on one atom. In the main cell the lowest states' energies add r²SCAN's change from that k-point to a 2×2×2 mesh. Charged cells have Kumagai and Oba's correction (Phys. Rev. B 89, 195205), by our own code, with the static permittivity. Band edges are the perfect crystal's in the same functional, a hybrid's from a coarse mesh plus r²SCAN's change to a fine one, and they aren't shifted to the measured gap. As a check of the size, r²SCAN's lowest structures were relaxed again in the large cell. There is no spin–orbit coupling, dispersion term or vibrational energy. Each run's spin is collinear and fixed. Open shells with no net spin were tried only on dangling bonds in a covalent crystal, or where some moments had turned over by themselves. Holes on separate anions were mostly tried only with parallel spins, so their net spin is undecided.", "known_error": "Against 60 measured levels of pairs, most of them in Si and none a deep one in an oxide, this method's HSE06 missed by 0.09 eV on average and by at most 0.42, so close levels or spins may be in the wrong order, and 14 of the 60 came out metastable or at or beyond a band's edge. Against 18 measured binding energies HSE06 missed by 0.21 eV on average and by at most 0.74, nearly always binding too strongly. Other functionals' values weren't checked against measurements. Levels in wide-gap oxides and nitrides are probably less sure, since they move with the share of exact exchange. The large cell moved about 95% of r²SCAN's levels and bindings by 0.09 eV or less, though it tends to move a layered host's further. Searching 61 defects again, with three times the random moves, found a lower state in HSE06 for 5 of them, by 0.2 to 0.5 eV, and at 7 of 183 stable charges.", "definitions": "The two parts are nearest neighbours of their kinds of site, and an interstitial lies beside its partner or on an atom beside it. A binding energy is the separate parts' energy less the pair's, so it's positive where they attract. At a fixed charge the parts share it in the cheapest way that their counted states allow, which may leave a hole (h⁺) or an electron (e⁻) to the crystal. At a given Fermi level each has its own stable charge, and electrons come and go at that level. A neutral defect is the lowest of its neutral state and its charged ones with their carriers given to the crystal, at the band's edge or self-trapped. Each charge has the lowest sites, shape and spin that were found for it, so a level may join states on unlike sites. Levels are thermodynamic. Stable charges, structures and unlabelled values are HSE06's. A level at or just beyond an edge is of a localised state, and may lie inside the real gap, above all where HSE06's is too narrow. Another functional's values are for the same charges, from its own valence band, and may lie outside its own gap. They're left out where no such state was obtained in it, or its lowest isn't counted. A state isn't counted if a carrier has over 30% of its weight spread on the far half of the atoms, so shallow, hydrogen-like levels are missing, and such a donor or acceptor shows as charged across the gap. Nor is one in which the host breaks down at an extreme charge, by joining its anions with more holes than the parts bring or by further atoms leaving their sites, though most that have a milder charge's shape do count, as do most pairs with v_O at +2. Such states weren't searched in full. A state's energy is its cell's less the perfect cell's, with its electrons exchanged at the valence band's top and no reservoir for its atoms. Its nearest atoms are in Å from its middle. An atom's moment is the spin in its share of the cell, which can be a neighbour's dangling bond's. A small v is a vacancy.", "notes_with_values_in_HSE06_unless_they_name_another_method": [], "band_gap_eV": {"HSE06": 0.75, "r2SCAN": 0.35}, "binding_energies": {"at_fixed_charge": [{"reaction": "Sb_Ge(+1) + O_i(0) → Sb_Ge–O_i(+1)", "binding_eV": {"HSE06": 0.0, "r2SCAN": -0.01, "r2SCAN_in_the_large_cell": 0.0}}], "by_fermi_level_in_HSE06": [{"fermi_level": "the valence band's top", "reaction": "Sb_Ge(+1) + O_i(0) → Sb_Ge–O_i(+1)", "binding_eV": {"HSE06": 0.0}}, {"fermi_level": "mid-gap", "reaction": "Sb_Ge(+1) + O_i(0) → Sb_Ge–O_i(+1)", "binding_eV": {"HSE06": 0.0}}, {"fermi_level": "the conduction band's bottom", "reaction": "Sb_Ge(+1) + O_i(0) → Sb_Ge–O_i(+1)", "binding_eV": {"HSE06": 0.0}}], "between_neutral_defects_in_HSE06": {"binding_eV": {"HSE06": 0.0}, "with_their_carriers_in_the_crystal": ["Sb_Ge–O_i(+1)", "Sb_Ge(+1)"]}}, "stable_charges_in_HSE06": [1], "charge_transition_levels": [], "parts_alone": {"Sb_Ge": {"stable_charges_in_HSE06": [1], "charge_transition_levels": []}, "O_i": {"stable_charges_in_HSE06": [0], "charge_transition_levels": []}}, "states": [{"method": "HSE06, with r²SCAN's change to the finer mesh in its energy", "charge": 1, "stable_for_fermi_levels_eV": [0.0, 0.75], "net_spin_μB": 0, "structure": "One Sb lies on a 4-fold site of Ge, with 4 Ge at 2.58 to 2.63 Å and 1 O at 2.92 Å. One O lies between the sites, with 2 Ge at 1.76 to 1.77 Å. Those two atoms are 2.92 Å apart. Of the host's other atoms, these have drawn apart: Ge–Ge from 2.46 to 3.32 Å.", "energy_eV": {"HSE06": -2758.397}, "of_which_Kumagai_Oba_correction_eV": 0.111, "nearest_atoms": ["Sb 0.96 -0.11 1.10", "O -0.96 0.11 -1.10", "Ge -0.41 1.59 -0.31", "Ge -2.26 -0.46 -2.16", "Ge 2.45 1.39 2.57", "Ge 2.29 -1.64 -0.57", "Ge -0.70 -1.66 2.44", "Ge -0.67 -1.71 -3.48", "Ge -3.57 -1.68 -0.52", "Ge 0.91 2.80 -1.93"], "next_state_found": {"method": "HSE06", "higher_by_eV": {"HSE06": 0.49}, "net_spin_μB": 0, "structure": "One O lies between the sites, with 1 Ge at 1.78 Å and 1 Sb at 1.92 Å. One Sb lies 0.55 Å from a 4-fold site of Ge, with 1 O at 1.92 Å and 3 Ge at 2.60 Å. Those two atoms are 1.92 Å apart."}}, {"method": "HSE06, with r²SCAN's change to the finer mesh in its energy", "charge": -1, "stable_for_fermi_levels_eV": null, "net_spin_μB": 0, "structure": "One Sb lies on a 4-fold site of Ge, with 4 Ge at 2.62 to 2.97 Å. One O lies between the sites, with 2 Ge at 1.84 to 1.97 Å. Those two atoms are 4.81 Å apart.", "energy_eV": {"HSE06": -2756.582}, "of_which_Kumagai_Oba_correction_eV": 0.021}], "search": {"charges_tried": [-3, -2, -1, 0, 1, 2, 3], "r2SCAN_relaxations_in_the_small_cell": 405, "r2SCAN_relaxations_in_the_main_cell": 26, "HSE06_relaxations": 8}, "host_crystal": {"lattice": "relaxed in r²SCAN", "primitive_cell_Å": ["0.0000 2.8377 -2.8377", "-2.8373 -2.8377 0.0000", "0.0000 2.8377 2.8377"], "atoms_Å": ["Ge -2.1280 0.7094 -2.1283", "Ge -0.7093 2.1283 2.1283"], "static_permittivity_in_r2SCAN_xx_yy_zz": [17.6, 17.6, 17.6], "supercells": {"small": {"atoms": 64, "nearest_image_Å": 11.3}, "main": {"atoms": 216, "nearest_image_Å": 17.0, "matrix": [[3, 6, 3], [3, 0, 3], [3, 0, -3]], "k_point": [0.23, -0.23, -0.25]}, "large": {"atoms": 440, "nearest_image_Å": 23.7}}}, "run_times": ["search of many r²SCAN relaxations, four at a time, in the small cell, 12 runs (64 to 65 atoms): 1,153 to 2,767 s each on 16 vCPUs (AMD EPYC).", "r²SCAN relaxation, in the main cell: 79 s on 32 vCPUs (AMD EPYC).", "r²SCAN relaxation, in the main cell, 26 runs: 7 to 15 s each on one H100.", "HSE06 band edges, in the primitive cell (2 atoms): 10 s on 32 vCPUs (AMD EPYC).", "r²SCAN band edges, in the primitive cell, 2 runs (2 atoms): 6 to 20 s each on 32 vCPUs (AMD EPYC).", "HSE06 relaxation, in the main cell, 9 runs: 16 to 32 s each on one H100.", "r²SCAN single point, in the main cell on 2×2×2 k-points: 239 s on 32 vCPUs (AMD EPYC).", "r²SCAN single point, in the main cell on 2×2×2 k-points, 12 runs: 11 to 20 s each on one H100.", "r²SCAN single point, in the main cell, 5 runs: 5 s each on one H100.", "r²SCAN relaxation, in the large cell, 3 runs: 14 to 31 s each on one H100."]}